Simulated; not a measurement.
{"formula": "Rh4ZnSi2", "space_group": "P4/mmm", "property": "Bader charges", "method": {"name": "r²SCAN, with Bader's analysis of the density", "program": "our DFT code", "known_error": "In our tests on over 100 crystals, our DFT code's and VASP's mean charges of an element differed by 0.01 e in the median, and by about 0.3 e at most, in perchlorates, where our DFT code's match a calculation with all the electrons."}, "notes": ["A Bader charge is not an oxidation state: in a salt it's usually smaller, and in an alloy it also counts how the atoms share the space.", "Our own script averages the atoms' charges, and gives any maximum of the density on a bond between two like atoms of a non-metal or metalloid to those atoms.", "Electrons between the atoms, as in an electride, count as an atom's unless the density has a maximum there."], "values": {"mean_charges_e": {"Rh": -0.58, "Zn": 0.58, "Si": 0.88}, "mean_basin_volumes_Å3": {"Rh": 16.4, "Zn": 9.0, "Si": 10.0}}, "structure": {"cell": {"a": 4.059, "c": 5.734}, "sites": [["Rh", "4i", 0, 0.5, 0.2577], ["Zn", "1a", 0, 0, 0], ["Si", "1b", 0, 0, 0.5], ["Si", "1c", 0.5, 0.5, 0]], "relaxed_in": "r²SCAN", "starting_structure": "a calculated one from the Alexandria database"}, "ground_state": {"method": "r²SCAN", "program": "our DFT code", "energy_above_hull_meV_per_atom": 9, "magnetic_order": "none"}, "run_times": {"this_property": ["Our DFT code, r²SCAN single point with Bader charges (7 atoms, 864 k-points): 20 s on 4 vCPUs (AMD EPYC)."]}}